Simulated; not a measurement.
{"formula": "CsSCN", "space_group": "Pnma", "property": "sound speeds, the Debye temperature, and rough estimates of the thermal conductivity", "method": {"name": "Christoffel's equation for sound, starting from the crystal as relaxed in revPBE+D3", "program": "dft", "run_in": "revPBE+D3", "by_quantity": ["Debye temperature, longitudinal speed of sound, transverse speed of sound: revPBE+D3, from the elastic constants"], "in_general": "The elastic constants, from strained cells in the ground state's own method, give the speeds and the Debye temperature. Cahill's model gives the conductivity of a glass, and Slack's formula a rough one for the crystal, with no scattering calculated and the anharmonicity guessed from Poisson's ratio. In our test on 51 measured crystals, with r²SCAN's elastic constants, Slack's was typically off by a factor of 2.6, either way. The ground state's own program gives the stresses. Our own scripts fit the elastic constants to them, and apply the published formulas."}, "caution": "Some of these results are doubtful; see the notes after them.", "structure": {"cell": {"a": 8.132, "b": 6.457, "c": 8.44}, "sites": [["Cs", "4c", 0.1746, 0.25, 0.1054], ["C", "4c", 0.1705, 0.25, 0.5587], ["N", "4c", 0.284, 0.25, 0.4697], ["S", "4c", 0.0164, 0.25, 0.6845]], "relaxed_in": "revPBE+D3", "starting_structure": "a calculated one from the Materials Project"}, "values": {"longitudinal_sound_speed_of_a_polycrystal_in_km/s": 2.29, "shear_sound_speed_of_a_polycrystal_in_km/s": 1.09, "Debye_mean_of_the_sound_speeds_in_km/s": 1.16, "highest_sound_speed_in_any_direction_in_km/s": 2.91, "lowest_sound_speed_in_any_direction_in_km/s": 0.53, "acoustic_impedance_of_a_polycrystal_in_MRayl": 6.6, "Debye_temperature_from_the_elastic_constants_in_K": 115, "least_lattice_thermal_conductivity_at_300_K_by_Cahill's_model_in_W/(m_K)": 0.27, "lattice_thermal_conductivity_at_300_K_by_Slack's_formula_in_W/(m_K)": 0.1}, "notes_on_the_results": {"notes": ["Sound, from the elastic constants by the DFT code's revPBE+D3: in a polycrystal 2.29 km/s lengthwise and 1.09 in shear, from a bulk modulus of 10.4 GPa, a shear modulus of 3.4 GPa and a density of 2.86 g/cm³. Its acoustic impedance is 6.6 MRayl.", "The three waves' speeds in km/s are 2.41, 1.63 and 0.93 along a; 2.42, 0.93 and 0.53 along b; 2.81, 1.63 and 0.53 along c. Over all directions they range from 0.53 to 2.91.", "Debye temperature: 115 K, from a mean speed of 1.16 km/s, which is over the single crystal's directions and weights the slowest waves most.", "Cahill's model gives 0.27 W/(m K) at 300 K for the conductivity that its lattice would have as a glass, which is roughly the least that it could have.", "Slack's formula gives 0.074 W/(m K) at 300 K, for 16 atoms in the primitive cell and a Grüneisen parameter of 2.15, which is only guessed from Poisson's ratio, 0.35. No scattering of phonons was calculated. That is under the value for a glass, so one of the two estimates has failed here."]}, "run_times": {"this_calculation": ["revPBE+D3 relaxation in a fixed cell for the elastic constants, 7 runs (16 atoms, 54 k-points): from 6 s (2 steps) to 14 s (5 steps) on 16 vCPUs, summing to 64 s."]}}